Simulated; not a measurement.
{"formula": "Ge2TeS", "space_group": "P2_1/m", "property": "shifts of the vibrations at Γ with pressure", "method": {"name": "harmonic modes at Γ, from force constants by perturbation theory in r²SCAN, in cells with 2% less and more volume, with the shape and atoms relaxed", "program": "The DFT code, with our own scripts for the modes and their slopes", "known_error": "In our tests on 14 insulators without moments, half of 62 measured slopes, all under 10 cm⁻¹ per GPa, were met within 0.4, and nine in ten within 1.1."}, "notes": ["A Grüneisen parameter is −d ln ν/d ln V, and a slope is that times the frequency over the bulk modulus, both at zero pressure and 0 K.", "Under 50 cm⁻¹ neither a Grüneisen parameter nor a slope counts as a value, since a small error in the forces can change them much.", "In our tests, two codes' Grüneisen parameters differed by up to 0.15 for lines above 170 cm⁻¹, and mostly by up to 0.4 for those from 90 to 150, and none under 90 was compared. For a line near 90 cm⁻¹ that pressure softens fast, they were −5.9 and −4.4.", "Polar modes are taken at their transverse frequencies.", "The cell's angles change too, so the axes' changes needn't add up to the volume's.", "The values leave out spin–orbit coupling."], "caution": "Some of these results are doubtful; see the notes after them.", "values": {"highest_mode_slope_cm-1_per_GPa": -2.4, "highest_mode_gruneisen_parameter": -0.15, "least_gruneisen_parameter_of_modes_from_50_cm-1": -4.2, "modes": [{"frequency_cm-1": 9, "symmetry": "Bu", "allowed_in": "infrared", "gruneisen_parameter": null, "slope_cm-1_per_GPa": null, "kinetic_energy_and_motion": "Ge 76%, Te 23%"}, {"frequency_cm-1": 42, "symmetry": "Bu", "allowed_in": "infrared", "gruneisen_parameter": null, "slope_cm-1_per_GPa": null, "kinetic_energy_and_motion": "Ge 49%, Te 33%, S 18%"}, {"frequency_cm-1": 42, "symmetry": "Au", "allowed_in": "infrared", "gruneisen_parameter": null, "slope_cm-1_per_GPa": null, "kinetic_energy_and_motion": "Ge 75%, Te 22%"}, {"frequency_cm-1": 53, "symmetry": "Ag", "allowed_in": "Raman", "gruneisen_parameter": 1.9, "slope_cm-1_per_GPa": 5.4, "kinetic_energy_and_motion": "Ge 70%, S 16%"}, {"frequency_cm-1": 59, "symmetry": "Bg", "allowed_in": "Raman", "gruneisen_parameter": 0.8, "slope_cm-1_per_GPa": 2.7, "kinetic_energy_and_motion": "Te 60%, Ge 40%"}, {"frequency_cm-1": 70, "symmetry": "Ag", "allowed_in": "Raman", "gruneisen_parameter": 1.9, "slope_cm-1_per_GPa": 7.1, "kinetic_energy_and_motion": "Te 76%, Ge 23%"}, {"frequency_cm-1": 73, "symmetry": "Bg", "allowed_in": "Raman", "gruneisen_parameter": -2.0, "slope_cm-1_per_GPa": -7.9, "kinetic_energy_and_motion": "Ge 96%"}, {"frequency_cm-1": 73, "symmetry": "Bu", "allowed_in": "infrared", "gruneisen_parameter": 4.7, "slope_cm-1_per_GPa": 18.8, "kinetic_energy_and_motion": "Ge 56%, Te 25%, S 18%"}, {"frequency_cm-1": 80, "symmetry": "Ag", "allowed_in": "Raman", "gruneisen_parameter": 0.8, "slope_cm-1_per_GPa": 3.6, "kinetic_energy_and_motion": "Te 64%, Ge 33%"}, {"frequency_cm-1": 83, "symmetry": "Ag", "allowed_in": "Raman", "gruneisen_parameter": 1.7, "slope_cm-1_per_GPa": 7.7, "kinetic_energy_and_motion": "Ge 87%"}, {"frequency_cm-1": 110, "symmetry": "Au", "allowed_in": "infrared", "gruneisen_parameter": -4.2, "slope_cm-1_per_GPa": -25.0, "kinetic_energy_and_motion": "Ge 51%, S 37%"}, {"frequency_cm-1": 135, "symmetry": "Ag", "allowed_in": "Raman", "gruneisen_parameter": -0.2, "slope_cm-1_per_GPa": -1.4, "kinetic_energy_and_motion": "Ge 77%"}, {"frequency_cm-1": 136, "symmetry": "Bg", "allowed_in": "Raman", "gruneisen_parameter": -1.2, "slope_cm-1_per_GPa": -8.7, "kinetic_energy_and_motion": "Ge 62%, Te 33%"}, {"frequency_cm-1": 163, "symmetry": "Ag", "allowed_in": "Raman", "gruneisen_parameter": -1.1, "slope_cm-1_per_GPa": -10.3, "kinetic_energy_and_motion": "Ge 62%, Te 23%"}, {"frequency_cm-1": 164, "symmetry": "Au", "allowed_in": "infrared", "gruneisen_parameter": 0.2, "slope_cm-1_per_GPa": 2.2, "kinetic_energy_and_motion": "S 50%, Ge 26%, Te 24%; stretches Ge–S"}, {"frequency_cm-1": 171, "symmetry": "Bu", "allowed_in": "infrared", "gruneisen_parameter": -1.93, "slope_cm-1_per_GPa": -18.1, "kinetic_energy_and_motion": "Ge 61%, Te 31%"}, {"frequency_cm-1": 190, "symmetry": "Bg", "allowed_in": "Raman", "gruneisen_parameter": 0.29, "slope_cm-1_per_GPa": 3.0, "kinetic_energy_and_motion": "S 95%; stretches Ge–S"}, {"frequency_cm-1": 213, "symmetry": "Ag", "allowed_in": "Raman", "gruneisen_parameter": -0.72, "slope_cm-1_per_GPa": -8.3, "kinetic_energy_and_motion": "S 70%, Ge 26%; stretches Ge–S"}, {"frequency_cm-1": 234, "symmetry": "Bu", "allowed_in": "infrared", "gruneisen_parameter": -0.8, "slope_cm-1_per_GPa": -10.2, "kinetic_energy_and_motion": "S 62%, Ge 34%; stretches Ge–S"}, {"frequency_cm-1": 290, "symmetry": "Ag", "allowed_in": "Raman", "gruneisen_parameter": 0.19, "slope_cm-1_per_GPa": 2.9, "kinetic_energy_and_motion": "S 78%, Ge 22%; stretches Ge–S"}, {"frequency_cm-1": 296, "symmetry": "Bu", "allowed_in": "infrared", "gruneisen_parameter": -0.15, "slope_cm-1_per_GPa": -2.4, "kinetic_energy_and_motion": "S 70%, Ge 30%; stretches Ge–S"}], "bulk_modulus_GPa": 18, "percent_change_of_axes_for_1_percent_of_volume": {"a": 0.27, "b": -0.01, "c": 0.71}}, "structure": {"cell": {"a": 5.981, "b": 4.016, "c": 8.498, "beta": 98.33}, "sites": [["Ge", "2e", 0.226, 0.25, 0.4589], ["Ge", "2e", 0.2253, 0.25, 0.9159], ["Te", "2e", 0.7213, 0.25, 0.8564], ["S", "2e", 0.8316, 0.25, 0.3676]], "relaxed_in": "r²SCAN", "starting_structure": "a calculated one from the Alexandria database"}, "ground_state": {"method": "r²SCAN", "program": "dft", "energy_above_hull_meV_per_atom": 106, "magnetic_order": "none"}, "notes_on_the_results": {"notes": ["The line at 9 cm⁻¹ would turn imaginary within the range of volume, so its slope holds only close to the relaxed crystal.", "The lowest frequency is too near zero to tell whether the crystal would distort, since for such a vibration a real one under 20 cm⁻¹ can't be told from an imaginary one.", "In its harmonic spectrum, by frozen waves, a mode at Γ or on the zone's boundary is too soft, beside the calculation's noise, to be sure of its frequency or that it's real.", "The remaining notes are on the crystal's structure and ground state.", "Without spin–orbit coupling, a narrow gap in r²SCAN of a compound of Sb, Te, Hg or Tl can be too wide as well as too narrow."]}, "run_times": {"this_property": ["r²SCAN relaxation in a fixed cell, 9 runs (8 atoms, 200 k-points): from 8 s (1 step) to 25 s (6 steps) on 16 vCPUs, summing to 2.2 min.", "r²SCAN DFPT Γ-point phonons with their ground state, 3 runs (8 atoms): from 23 s (120 k-points) to 51 s (420 k-points) on 16 vCPUs (AMD EPYC), summing to 1.9 min.", "r²SCAN DFPT Γ-point phonons with their ground state (8 atoms, 420 k-points): 5 s on one H100 GPU.", "Together these used 66 vCPU-minutes and 5 s of an H100."]}}